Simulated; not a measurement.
{"formula": "Zn2AlAsO6", "space_group": "C2/c", "property": "Bader charges", "method": {"name": "r²SCAN, with Bader's analysis of the density", "program": "our DFT code", "known_error": "In our tests on over 100 crystals, our DFT code's and VASP's mean charges of an element differed by 0.01 e in the median, and by about 0.3 e at most, in perchlorates, where our DFT code's match a calculation with all the electrons."}, "notes": ["Sites are numbered by element in the order of the structure's list, and are given only where an element's atoms differ by 0.05 e or more.", "A Bader charge is not an oxidation state: in a salt it's usually smaller, and in an alloy it also counts how the atoms share the space.", "Our own script averages the atoms' charges, and gives any maximum of the density on a bond between two like atoms of a non-metal or metalloid to those atoms.", "The remaining notes are on the crystal's structure and ground state.", "The gap in r²SCAN is typically 20 to 30% too narrow, by our tests."], "values": {"mean_charges_e": {"Zn": 1.36, "Al": 2.59, "As": 2.87, "O": -1.36}, "charges_of_unlike_sites_e": {"O1": -1.36, "O2": -1.46, "O3": -1.27}, "mean_basin_volumes_Å3": {"Zn": 10.0, "Al": 3.2, "As": 6.0, "O": 12.0}}, "structure": {"cell": {"a": 9.525, "b": 8.597, "c": 4.989, "beta": 97.34}, "sites": [["Zn", "8f", 0.1886, 0.0986, 0.2906], ["Al", "4e", 0, 0.4146, 0.25], ["As", "4e", 0, 0.7623, 0.25], ["O", "8f", 0.1003, 0.2667, 0.0804], ["O", "8f", 0.1033, 0.4153, 0.6149], ["O", "8f", 0.1238, 0.105, 0.6459]], "relaxed_in": "r²SCAN", "starting_structure": "a calculated one from the Alexandria database"}, "ground_state": {"method": "r²SCAN", "program": "our DFT code", "energy_above_hull_meV_per_atom": 41, "magnetic_order": "none"}, "run_times": {"this_property": ["Our DFT code, r²SCAN single point with Bader charges (20 atoms, 196 k-points): 17 s on 16 vCPUs (AMD EPYC)."]}}